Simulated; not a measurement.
{"material": "amorphous SiO₂/largely crystalline HfO₂ with an oxide layer of Nb, at 3.6×10¹⁴ cations/cm²", "family": "thinner and thicker dipole layers between amorphous silica and largely crystalline hafnia", "design": {"dopant": "Nb", "codopant": null, "share": 50, "cations": 4}, "added_cations_1e14_per_cm2": {"Nb": 3.63}, "method": "Learned potentials made this structure. NEP89 quenched the two films, and PET-MAD relaxed them, and then, with every mass set to 25 u, melted the middle of the stack at 5000 K, held it at 3200 K for 4.5 ps, cooled it to 1400 K in 9 ps and then to 100 K, and relaxed it. r²SCAN at 500 eV (PAW, Γ point, dipole correction) then relaxed it for up to 12 steps, towards 0.12 eV/Å. Atoms tagged 0 stayed where the potentials put them, and those tagged 2 moved as one body. The undoped stacks' and crystalline oxides' values were calculated beforehand in the DFT code, with the same PAW files. A threshold shift is the vacuum step of a blank, which is the same stack with a layer of HfO₂, less this stack's. The blank's layer has as many cations as this one. What HSE06 adds to the blank is taken from a blank with eight. No cell was tested for whether bonds still join the silica to the hafnia.", "check_against_measurements": "At this dose the method failed its check. With La, Al and Y, mean shifts from the blank were 0.165 V off, where predicting no shift gives 0.166, though the three came out in the measured order. From the stack with no layer, which wasn't the check's zero, they were 0.05 V off. The measured values were interpolated or scaled from other doses, and the other elements and quantities are unchecked at this one. No measured shift was compared for Nb.", "limits": "There is no silicon channel, gate metal or fixed charge, and the layer was put at the interface by hand. The potentials have no explicit long-range electrostatics. PET-MAD's energies favour large dipoles more than r²SCAN's do, so it probably exaggerates differences between layers. The slab's free faces can set its gap. The melt's height is fixed by an assumed volume for each oxide, which the added thickness mostly repeats.", "note": "This is one small glass. Its step scatters from glass to glass by 0.6 to 1.2 V, depending on the layer, so only the mean of many is a prediction. A state's shares are as the DFT code divides it among the atoms, and another division would give other shares.", "zero_of_the_shifts": "The blank only adds HfO₂ to HfO₂, which should shift nothing, yet its vacuum step lies 0.21 ± 0.05 V from that of the stack with no layer, for an unknown cause. So the zero of these shifts is unsure by about that much, and those from the blank were mostly more negative than the measured ones.", "threshold_shift_of_all_cells_V": {"mean": -0.245, "standard_error": 0.067, "cells": 128, "mean_from_the_stack_with_no_layer": -0.032}, "r2SCAN": {"vacuum_step_hafnia_less_silica_eV": -1.53, "slab_gap_eV": 3.196, "highest_filled_state_shares": {"O": 0.93, "Si": 0.0, "Hf": 0.04, "Nb": 0.02}, "lowest_empty_state_shares": {"O": 0.31, "Si": 0.01, "Hf": 0.06, "Nb": 0.62}, "threshold_shift_V": 0.342, "largest_force_left_eV_per_angstrom": 0.082, "dopants": {"Nb": {"effective_coordination_number": 5.64, "oxygen_bond_angstrom": 2.0, "share_of_its_oxygens_on_Si": 0.29, "share_of_its_oxygens_on_Hf": 0.86}}, "Si_O_Si_bridges": 41, "oxygens_on_one_Si": 14, "O_O_bonds": 0}, "structure_from_the_learned_potentials": {"cell_angstrom": [10.5, 10.5, 28.0], "elements": "O O O O O O Si O O O O O Si Si O O Si O O Si O O Si Si O O O Si O Si Si O O O O O Si O O O Si O O Si Si Si O Si Si Si Si Si O O Si Si O O O O O Si O O Si O O O O O O O Hf O Hf Hf O Hf Hf Hf O Hf O O O O O O O Hf Hf O Hf Hf O O O O Hf O O O Hf O O O O Hf O O O O O Hf O O O Hf Hf Hf O Hf O O O Hf Hf O O O O O O O O O O Hf Hf O O O Hf O O O O O O O O Nb Nb O Nb Nb O O", "tags": "11011101000011110100001111110101011001101010001011111001111110011000000121112121222212212121211121221121211211122111211112222122112212222121112211111111111111", "positions_angstrom": [[8.103, 5.104, 11.93], [2.631, 1.559, 12.09], [5.738, 10.232, 6.22], [1.67, 4.217, 19.446], [10.066, 6.603, 11.815], [1.449, 2.566, 16.356], [6.43, 6.566, 7.449], [8.457, 6.593, 14.051], [1.25, 0.537, 7.334], [0.655, 1.933, 5.213], [3.642, 8.702, 6.659], [6.142, 5.999, 8.97], [5.353, 0.148, 18.335], [5.008, 6.682, 10.002], [10.042, 1.391, 9.043], [5.069, 1.377, 10.256], [0.728, 7.141, 7.85], [4.864, 2.958, 8.539], [9.621, 7.134, 5.303], [8.644, 1.46, 8.188], [10.139, 5.967, 7.607], [3.02, 0.403, 5.541], [4.961, 5.347, 13.955], [9.345, 1.905, 12.798], [6.721, 8.922, 13.445], [7.897, 2.549, 12.506], [9.242, 0.341, 12.305], [2.942, 5.392, 11.754], [0.461, 9.756, 5.108], [5.374, 8.266, 12.807], [0.999, 1.764, 8.37], [5.262, 6.927, 13.794], [2.16, 6.698, 7.197], [0.868, 7.23, 9.454], [4.187, 5.488, 10.729], [4.944, 6.432, 6.734], [1.363, 0.512, 5.717], [7.538, 2.334, 9.043], [0.089, 2.468, 11.919], [7.773, 0.113, 7.962], [3.953, 1.661, 9.061], [8.379, 9.39, 5.791], [3.066, 4.737, 17.428], [7.14, 9.61, 6.848], [4.124, 10.233, 6.598], [3.674, 7.267, 7.369], [7.105, 2.084, 17.183], [10.28, 2.947, 6.198], [0.748, 7.356, 11.048], [10.329, 9.696, 12.57], [1.618, 2.811, 12.334], [7.08, 3.904, 12.173], [9.774, 8.744, 13.78], [0.056, 8.493, 7.254], [9.87, 8.713, 5.802], [6.057, 2.6, 9.655], [2.016, 4.115, 11.444], [2.139, 6.804, 11.691], [0.444, 8.941, 11.301], [3.928, 2.029, 14.651], [1.091, 10.26, 13.458], [9.252, 5.818, 6.251], [8.962, 2.128, 6.736], [5.454, 7.707, 11.233], [9.232, 5.738, 12.91], [9.746, 4.379, 5.607], [3.961, 7.389, 8.965], [6.796, 8.162, 7.512], [7.65, 5.815, 6.656], [4.055, 0.388, 8.092], [0.745, 3.134, 7.514], [2.346, 1.941, 9.278], [5.22, 6.665, 21.362], [0.168, 4.863, 17.521], [3.109, 0.449, 13.64], [8.727, 5.766, 17.495], [5.219, 2.781, 22.835], [8.572, 0.731, 17.388], [3.469, 4.077, 22.465], [2.158, 0.693, 17.437], [1.72, 2.781, 22.838], [6.97, 9.328, 22.463], [10.47, 0.298, 21.077], [6.969, 2.827, 20.881], [6.074, 4.351, 13.362], [5.222, 8.033, 22.833], [5.219, 10.473, 22.887], [6.801, 4.958, 17.508], [3.467, 2.826, 20.88], [1.587, 6.31, 16.949], [3.469, 9.327, 22.463], [8.599, 6.985, 19.239], [6.967, 4.077, 22.465], [10.365, 3.232, 18.79], [5.303, 9.393, 19.398], [1.59, 4.954, 15.418], [3.469, 0.299, 21.073], [6.238, 3.67, 10.83], [8.717, 6.663, 21.363], [10.473, 8.077, 20.877], [0.293, 10.243, 17.165], [8.779, 9.552, 18.777], [10.47, 9.325, 22.464], [9.76, 2.356, 17.048], [3.47, 5.55, 21.076], [1.339, 7.94, 15.516], [1.749, 1.77, 19.151], [1.719, 6.663, 21.361], [7.402, 7.495, 16.793], [8.674, 4.3, 18.998], [3.578, 2.33, 17.275], [8.72, 8.032, 22.834], [8.719, 10.474, 22.892], [6.917, 3.222, 18.72], [10.142, 4.615, 13.606], [5.283, 6.937, 19.086], [10.47, 2.825, 20.883], [7.922, 8.276, 14.86], [0.063, 8.577, 18.807], [4.932, 5.646, 17.521], [1.735, 7.067, 19.075], [5.22, 1.414, 21.362], [3.47, 8.076, 20.878], [1.719, 5.223, 22.888], [5.219, 5.223, 22.89], [7.104, 8.36, 18.729], [1.719, 1.413, 21.365], [8.721, 2.782, 22.838], [6.659, 10.123, 17.52], [4.646, 4.898, 15.494], [8.716, 5.223, 22.891], [6.968, 5.549, 21.075], [4.965, 4.155, 18.994], [6.973, 8.078, 20.877], [1.719, 8.031, 22.832], [6.972, 0.301, 21.075], [1.72, 10.472, 22.89], [3.506, 8.378, 18.798], [10.468, 4.077, 22.467], [10.245, 7.346, 17.265], [1.874, 9.593, 18.859], [8.873, 4.585, 15.814], [8.721, 1.414, 21.366], [10.467, 5.549, 21.077], [3.966, 10.226, 17.579], [1.693, 2.998, 13.96], [2.21, 0.007, 15.498], [9.673, 2.051, 14.388], [4.19, 9.367, 13.056], [8.748, 1.708, 19.263], [3.538, 7.238, 17.133], [0.477, 9.493, 15.313], [3.166, 3.353, 18.917], [5.349, 1.532, 19.184], [2.974, 3.402, 15.539], [10.367, 3.637, 15.343], [3.528, 5.095, 13.239], [8.897, 9.839, 15.753]]}, "structure_after_r2SCAN": {"cell_angstrom": [10.5, 10.5, 28.0], "elements": "O O O O O O Si O O O O O Si Si O O Si O O Si O O Si Si O O O Si O Si Si O O O O O Si O O O Si O O Si Si Si O Si Si Si Si Si O O Si Si O O O O O Si O O Si O O O O O O O Hf O Hf Hf O Hf Hf Hf O Hf O O O O O O O Hf Hf O Hf Hf O O O O Hf O O O Hf O O O O Hf O O O O O Hf O O O Hf Hf Hf O Hf O O O Hf Hf O O O O O O O O O O Hf Hf O O O Hf O O O O O O O O Nb Nb O Nb Nb O O", "tags": "11011101000011110100001111110101011001101010001011111001111110011000000121112121222212212121211121221121211211122111211112222122112212222121112211111111111111", "positions_angstrom": [[8.302, 4.971, 11.761], [2.699, 1.514, 11.912], [5.738, 10.232, 6.22], [1.917, 4.154, 19.272], [10.15, 6.602, 11.711], [1.688, 2.544, 16.237], [6.43, 6.566, 7.449], [8.561, 6.521, 13.881], [1.25, 0.537, 7.334], [0.655, 1.933, 5.213], [3.642, 8.702, 6.659], [6.142, 5.999, 8.97], [5.618, 0.085, 18.122], [5.021, 6.679, 9.976], [10.042, 1.381, 9.037], [5.091, 1.375, 10.23], [0.728, 7.141, 7.85], [4.859, 2.955, 8.508], [9.621, 7.134, 5.303], [8.644, 1.46, 8.188], [10.139, 5.967, 7.607], [3.02, 0.403, 5.541], [5.11, 5.292, 13.819], [9.41, 1.822, 12.672], [6.84, 8.848, 13.368], [7.956, 2.443, 12.353], [9.326, 0.238, 12.236], [3.01, 5.313, 11.715], [0.461, 9.756, 5.108], [5.471, 8.242, 12.726], [0.999, 1.764, 8.37], [5.276, 6.886, 13.658], [2.16, 6.698, 7.197], [0.962, 7.193, 9.429], [4.237, 5.464, 10.688], [4.944, 6.432, 6.734], [1.363, 0.512, 5.717], [7.539, 2.346, 9.014], [0.148, 2.377, 11.78], [7.773, 0.113, 7.962], [3.956, 1.663, 9.052], [8.379, 9.39, 5.791], [3.296, 4.689, 17.263], [7.14, 9.61, 6.848], [4.124, 10.233, 6.598], [3.674, 7.267, 7.369], [7.353, 2.031, 16.989], [10.28, 2.947, 6.198], [0.88, 7.323, 11.014], [10.472, 9.65, 12.482], [1.67, 2.739, 12.198], [7.209, 3.846, 12.048], [9.997, 8.625, 13.666], [0.056, 8.493, 7.254], [9.87, 8.713, 5.802], [6.055, 2.599, 9.613], [2.056, 4.076, 11.359], [2.232, 6.74, 11.714], [0.64, 8.924, 11.23], [4.109, 2.024, 14.429], [1.195, 10.282, 13.372], [9.252, 5.818, 6.251], [8.962, 2.128, 6.736], [5.538, 7.702, 11.159], [9.372, 5.658, 12.767], [9.746, 4.379, 5.607], [3.961, 7.389, 8.965], [6.796, 8.162, 7.512], [7.65, 5.815, 6.656], [4.055, 0.388, 8.092], [0.745, 3.134, 7.514], [2.352, 1.95, 9.257], [5.49, 6.597, 21.152], [0.421, 4.809, 17.325], [3.241, 0.459, 13.477], [8.978, 5.704, 17.307], [5.489, 2.713, 22.625], [8.812, 0.67, 17.188], [3.74, 4.009, 22.255], [2.422, 0.623, 17.262], [1.99, 2.714, 22.628], [7.241, 9.26, 22.253], [10.74, 0.23, 20.867], [7.24, 2.76, 20.671], [6.289, 4.367, 13.268], [5.492, 7.965, 22.623], [5.49, 10.406, 22.677], [7.055, 4.896, 17.33], [3.738, 2.758, 20.67], [1.85, 6.255, 16.746], [3.74, 9.26, 22.253], [8.889, 6.943, 19.04], [7.238, 4.009, 22.255], [10.624, 3.169, 18.579], [5.574, 9.345, 19.201], [1.824, 4.907, 15.216], [3.74, 0.232, 20.863], [6.256, 3.675, 10.777], [8.988, 6.596, 21.153], [10.743, 8.01, 20.667], [0.54, 10.184, 17.019], [9.032, 9.5, 18.592], [10.74, 9.257, 22.254], [9.99, 2.304, 16.835], [3.741, 5.482, 20.866], [1.653, 7.874, 15.315], [2.005, 1.714, 18.954], [1.989, 6.596, 21.151], [7.647, 7.426, 16.625], [8.936, 4.237, 18.796], [3.841, 2.271, 17.079], [8.99, 7.964, 22.624], [8.989, 10.406, 22.682], [7.174, 3.159, 18.522], [10.338, 4.576, 13.452], [5.541, 6.879, 18.902], [10.741, 2.757, 20.673], [8.123, 8.217, 14.71], [0.314, 8.518, 18.604], [5.189, 5.574, 17.354], [1.987, 7.009, 18.858], [5.491, 1.346, 21.152], [3.741, 8.009, 20.668], [1.99, 5.155, 22.678], [5.489, 5.156, 22.68], [7.37, 8.309, 18.539], [1.99, 1.346, 21.155], [8.991, 2.715, 22.628], [6.918, 10.057, 17.303], [4.852, 4.832, 15.359], [8.986, 5.155, 22.681], [7.238, 5.482, 20.865], [5.219, 4.088, 18.809], [7.243, 8.01, 20.667], [1.989, 7.964, 22.622], [7.242, 0.234, 20.865], [1.991, 10.405, 22.68], [3.778, 8.318, 18.595], [10.739, 4.01, 22.257], [10.495, 7.318, 17.029], [2.146, 9.529, 18.676], [9.093, 4.561, 15.635], [8.992, 1.347, 21.156], [10.738, 5.482, 20.867], [4.23, 10.159, 17.374], [1.782, 2.866, 13.833], [2.416, -0.034, 15.338], [9.755, 2.023, 14.247], [4.319, 9.374, 12.942], [9.018, 1.649, 19.052], [3.808, 7.167, 16.942], [0.709, 9.392, 15.186], [3.409, 3.301, 18.717], [5.616, 1.462, 18.978], [3.172, 3.368, 15.361], [10.563, 3.562, 15.182], [3.68, 4.899, 13.147], [9.142, 9.773, 15.591]]}, "run_times": ["melt and quench of 2 cells with the learned potential PET-MAD, 64 runs (158 atoms): 1,985 to 5,702 s each on 4 vCPUs (AMD EPYC, Intel Xeon).", "r²SCAN relaxation, 128 runs (158 atoms): 85 to 743 s each on 16 vCPUs (AMD EPYC, Intel Xeon).", "HSE06 single point, 4 runs (158 atoms): 402 to 542 s each on 16 vCPUs (AMD EPYC)."]}